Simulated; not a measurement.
{"step": "Ta(HCl)(NH2)Cl2* → Ta(NH2)Cl2* + HCl*", "face": "ε-TaN(10-11)", "about": "Part of a network of reactions for the thermal atomic layer deposition of TaN on itself. The slab was cut from the crystal at rev-vdW-DF2's lattice (a = 5.210, c = 2.913 Å), and is 9.2 Å thick, with its lowest 58% of atoms held and N outermost. In rev-vdW-DF2 it had the lowest surface energy of 12 endings with the film's own formula, of 4 low-index faces that aren't polar, each in its smallest cell. In rev-vdW-DF2's tests of this slab with Cl, CO and an adatom, a finer k-mesh than the energies' moved an energy of adsorption by up to 0.02 eV (0.7%), a wider cell (where the site was the same) by 0.006 eV (0.3%), and more held layers by 0.03 eV (1.1%), where the percentages are of those energies' mean size. Vibrations are taken on a rigid slab, so by the reduced mass the stretch of a bond to one of its N, other than H's, can be a quarter or more too low. The film is taken to be this form of the crystal, though it may grow in another, or be amorphous.", "method": "Plane-wave PAW DFT in our DFT code. rev-vdW-DF2 made the structures and vibrations, from starts that learned potentials proposed, and r²SCAN+rVV10, optB88-vdW and RPBE are single points on those structures. optB88-vdW is close kin to rev-vdW-DF2, so their agreement shows little, and RPBE has no dispersion, so it binds large fragments too weakly. A star marks what is adsorbed. Each fragment is alone in its cell on a clean face, where a film that grows is crowded and rough. Energies are electronic, with no zero-point energy unless they say so. The slab is Ta48N48, with its lowest 56 atoms held, in a cell of 1.12 nm² by 27.5 Å, with a dipole correction. Its k-mesh is 2×2 shifted for structures and 3×3 shifted for energies, which are extrapolated from a Gaussian smearing of 0.2 eV. Each energy had a search for lower electronic states. rev-vdW-DF2's also tested for a magnet, and the other methods have spin only where it found one. Wavenumbers are with the slab held still, so by the reduced mass the stretch of a bond to one of its atoms is too low, by up to about half where that atom is much the lighter. Reactants and products are each at their lowest found, and apart, from runs that aren't among those timed here. Atoms count as bonded within 1.22 times the sum of their covalent radii plus 0.1 Å, and hollows of different stacking aren't told apart.", "search": "The learned potential PET-MAD began 18 scans and 40 guesses with the bonds half made, and refined the lowest, which it also tried at 24 other places. Another learned potential climbed from 32 copies of the lowest tops. DFT tried 4 of the lowest paths, and a lower one may exist. Moves between sites and conformers are taken to be faster than the step. One calculator jumped between all these structures, which is the likely cause of any warning on its trajectory's energy.", "known_errors": ["Against 15 barriers of small molecules on Ru, Rh, Ir and NiAl, derived from measurements (three are those of functionals that match molecular beams, one of them RPBE), the mean absolute error was 0.41 eV (46% of the mean size) in rev-vdW-DF2, 0.50 (55%) in r²SCAN+rVV10, 0.35 (39%) in optB88-vdW and 0.16 (18%) in RPBE. On average rev-vdW-DF2 put the 7 from the gas 0.56 eV (77%) too low, the 5 splittings on the surface 0.29 eV (31%) too low and the 3 recombinations 0.28 eV (22%) too high. In rev-vdW-DF2, 29 differences between them of over 0.2 eV (0.87 on average) were 58% off, and 86% had the right sign. So rev-vdW-DF2 missed our pass mark (0.2 eV and 25%, with differences under 50% off and 85% right in sign). RPBE met it. Trends between faces are barely tested. No measured case had a halogen, a precursor or a large ligand, or was on Mo or a silicide.", "In all 26 whole reactions that were checked against tabulated enthalpies (of metal halides, carbonyls and RuO₄), all four methods put the way from the gaseous precursor to the film too far uphill, by a mean 1.6 to 1.9 eV a molecule (47% to 57% of the mean size). Their spread doesn't show this error, and how it's shared among the steps is unknown.", "A random 162 steps were searched again on PET-MAD alone, about three times as hard and from another seed. In rev-vdW-DF2 its top was over 0.1 eV lower (about 14% of a typical barrier) in 24, and that much higher in 11. Only 10 of the lower ones were converged saddles that lead to the products, and those were at most 0.5 eV lower.", "As a test of the program alone, VASP made r²SCAN+rVV10 single points on the same structures for 1099 steps of smaller fragments without spin. Its barriers differed from our DFT code's by a mean 0.004 eV (0.6% of their mean size), and by at most 0.03."], "outcome": "The top is a saddle that was converged on DFT's forces, with a negative curvature along its mode. DFT relaxations from its two sides gave the structures before and after it. Those could stop at 0.05 eV/Å, so either may be a shelf and no true minimum.", "top_above_the_reactants_eV": {"rev-vdW-DF2": 0.21, "r²SCAN+rVV10": 0.17, "optB88-vdW": 0.24, "RPBE": 0.1, "range": "0.14 eV, 78% of their mean size (0.07 eV without RPBE)"}, "rates": {"about": "By transition-state theory, at kT/h over the highest in free energy of the top and the two sides, with no tunnelling, diffusion or count of equivalent paths. Where two fragments meet, a constant is per site, and is to be multiplied by both coverages. The adsorbate's atoms vibrate harmonically on a rigid slab, with imaginary modes and those under 50 cm⁻¹ raised to that, which understates the entropy of what is loosely bound.", "°C": [200, 300, 400], "forward": {"rev-vdW-DF2_zero_point_change_to_the_top_eV": -0.02, "rev-vdW-DF2_prefactor_over_the_top_at_300_°C_per_s": "8.4e+12", "log10_rate_constant_per_s": {"rev-vdW-DF2": [10.9, 11.3, 11.5], "r²SCAN+rVV10": [11.3, 11.6, 11.9], "optB88-vdW": [10.6, 11.0, 11.3], "RPBE": [12.1, 12.3, 12.4], "range": [1.5, 1.3, 1.1], "range_without_RPBE": [0.7, 0.6, 0.6]}}}, "in_rev-vdW-DF2": {"apart": {"Ta(HCl)(NH2)Cl2*": "Ta to 1 N and 4 Ta; Cl to 1 Ta (×2); N to 1 Ta", "Ta(NH2)Cl2*": "Ta to 2 N and 4 Ta; Cl to 1 Ta; N to 1 Ta"}, "along_the_path": {"before": {"eV_against_the_top_on_the_structures_mesh": -0.16, "parting_Ta1–Cl2_Å": 2.68, "bonded": "Ta to 2 N and 4 Ta; Cl to 1 Ta (×2); N to 1 Ta"}, "top": {"eV_against_the_top_on_the_structures_mesh": 0.0, "parting_Ta1–Cl2_Å": 3.14, "bonded": "Ta to 2 N and 4 Ta; Cl to 1 Ta; N to 1 Ta"}, "after": {"eV_against_the_top_on_the_structures_mesh": -0.73, "parting_Ta1–Cl2_Å": 4.09, "bonded": "Ta to 2 N and 4 Ta; Cl to 1 Ta (×2); N to 1 Ta"}}, "at_the_top": {"bonds_to_the_slab_Å": {"Ta1–N(s)": [2.0, 2.1], "Ta1–Ta(s)": [2.88, 3.02, 3.04, 3.54], "Cl5–Ta(s)": [2.74], "N6–Ta(s)": [2.13]}, "own_bonds_Å": {"Cl2–H3": 1.32, "Ta1–Cl4": 2.39, "Ta1–Cl5": 2.6, "Ta1–N6": 2.19, "N6–H7": 1.02, "N6–H8": 1.02}, "bader_charge_e": 0.08, "bader_charges_e": {"Ta1": 1.89, "Cl2": -0.34, "H3": 0.33, "Cl4": -0.63, "Cl5": -0.64, "N6": -1.28, "H7": 0.38, "H8": 0.38}, "work_function_eV": {"clean": 4.28, "with_it": 4.37}, "d_band_centre_of_the_bonded_atoms_when_clean_eV": 0.95, "largest_move_of_a_slab_atom_Å": 0.15, "wavenumbers_cm-1": "50i 47 63 76 81 111 121 126 162 186 225 238 312 393 401 433 500 606 680 782 1487 2490 3338 3426", "structure_Å": "Ta1 0.00 0.00 1.10; Cl2 -2.27 -1.02 3.01; H3 -1.42 -2.02 2.88; Cl4 -0.15 1.95 2.47; Cl5 0.58 -2.39 1.93; N6 2.11 0.23 1.62; H7 2.38 1.06 2.16; H8 2.47 -0.61 2.09; Ta(s) -1.60 0.35 -1.28; Ta(s) 0.44 -2.33 -0.80; Ta(s) 0.35 2.95 -0.84; N(s) 0.47 0.89 -0.75; Ta(s) 2.58 0.24 -0.45; N(s) -1.16 -1.24 0.05"}}, "notes": ["HCl* has no energy, as it relaxed to Cl* + H*."], "run_times": ["a search for a fragment's poses with the learned potential PET-MAD (104 atoms): 753 s on 16 vCPUs (Intel Xeon).", "a search for a step's saddles with the learned potential PET-MAD (104 atoms): 1,637 s on 16 vCPUs (Intel Xeon).", "rev-vdW-DF2 search for a saddle and its ends in our DFT code, with the learned potential PET-MAD choosing the steps, 2 runs (104 atoms): 355 to 2,506 s each on 16 vCPUs (AMD EPYC).", "rev-vdW-DF2 relaxation of a slab in our DFT code (96 atoms): 72 s on 16 vCPUs (AMD EPYC).", "rev-vdW-DF2 single point on a slab in our DFT code, with a search for lower electronic states, 3 runs (96 to 104 atoms): 88 to 674 s each on 16 vCPUs (AMD EPYC, Intel Xeon).", "r²SCAN+rVV10 single point on a slab in our DFT code, with a search for lower electronic states, 2 runs (96 to 104 atoms): 280 to 432 s each on 16 vCPUs (AMD EPYC).", "optB88-vdW single point on a slab in our DFT code, with a search for lower electronic states, 2 runs (96 to 104 atoms): 113 to 127 s each on 16 vCPUs (AMD EPYC, Intel Xeon).", "RPBE single point on a slab in our DFT code, with a search for lower electronic states, 2 runs (96 to 104 atoms): 103 to 104 s each on 16 vCPUs (AMD EPYC, Intel Xeon).", "searches for saddles and their ends with a learned potential, and not DFT (104 atoms): 41 s on one shared H100.", "rev-vdW-DF2 force constants of an adsorbate by finite differences in our DFT code, 2 runs (104 atoms): 608 to 717 s each on 16 vCPUs (AMD EPYC)."]}